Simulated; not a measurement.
{"formula": "Nb4Cr5MnFe2", "space_group": "Amm2", "property": "magnetic ground state among collinear orders", "method": {"name": "r²SCAN", "program": "dft", "known_error": "On metals of V to Ni other than oxides and halides in our tests, it told rightly whether a magnet has a net moment or is an antiferromagnet in 82 of 96, made strong magnets' net moments 14% too large on average, and gave moments to 13 of 22 that have no magnetic order. Its competing phases and elements may have used any of our builds. Put on one zero, their energies agreed within 0.13 meV per atom in nine of ten, but about one magnetic run in fifty ended in another state."}, "notes": ["The moments are spins alone, and a site's is that within a sphere whose radius is about 0.4 of its atom's shortest bond.", "A label such as Nb1 counts that element's sites, in the structure's order.", "Moments that are too large can reverse the polarisation's sign, as they do in iron.", "r²SCAN puts the magnetic metals Cr, Fe and Co too low in energy beside many of their compounds, so one that has been made can seem unstable, most of all where that element is among its competing phases.", "In our tests r²SCAN made most magnetic metals' net moments too large, a few by over half. A weak moment can be several times too large, and even a large one may not be real."], "caution": "Some of these results are doubtful; see the notes after them.", "values": {"magnetic_order": "ferrimagnetic", "kind_of_order_is_decided_in_this_method": false, "net_moment_μB_per_formula_unit": 1.87, "magnetisation_T": 0.13, "site_moments_μB": {"Nb1": 0.04, "Nb2": 0.13, "Cr1": 1.59, "Cr2": -1.13, "Cr3": [1.39, -1.08], "Mn": -2.49, "Fe": [2.28, 2.22]}, "spin_polarisation_at_fermi_level_percent": -12, "list_of_orders": [{"order": "the ground state's order (spins opposed in none of the Fe–Fe pairs at 2.38 Å, all of the Cr2–Fe pairs at 2.42 Å, all of the Cr3–Cr3 pairs at 2.42 Å and half of the Cr2–Cr3 pairs at 2.48 Å)", "energy_meV_per_magnetic_atom": -25}, {"order": "spins opposed in none of the Fe–Fe pairs at 2.38 Å, all of the Cr2–Fe pairs at 2.42 Å, none of the Cr3–Cr3 pairs at 2.42 Å and all of the Cr2–Cr3 pairs at 2.48 Å", "energy_meV_per_magnetic_atom": -23}, {"order": "parallel spins on Cr1, Mn and Fe with Cr2 opposed (0.2 to 1.4 μB on Cr)", "energy_meV_per_magnetic_atom": 0}, {"order": "spins opposed in all of the Fe–Fe pairs at 2.38 Å, all of the Cr2–Fe pairs at 2.42 Å, half of the Cr3–Cr3 pairs at 2.42 Å and all of the Cr2–Cr3 pairs at 2.48 Å", "energy_meV_per_magnetic_atom": 3.0}]}, "structure": {"cell": {"a": 7.969, "b": 4.835, "c": 8.68}, "sites": [["Nb", "4c", 0.1879, 0, 0], ["Nb", "4c", 0.3102, 0, 0.3318], ["Cr", "2a", 0, 0, 0.4962], ["Cr", "4c", 0.2437, 0, 0.6655], ["Cr", "4e", 0.5, 0.2495, 0.0842], ["Mn", "2b", 0.5, 0, 0.8383], ["Fe", "4d", 0, 0.2457, 0.2513]], "relaxed_in": "r²SCAN", "starting_structure": "a calculated one, made by putting other elements into a structure from the Materials Project or the Crystallography Open Database and relaxing it with the learned potential PET-OMat"}, "ground_state": {"method": "r²SCAN", "program": "dft", "energy_above_hull_meV_per_atom": 140}, "notes_on_the_results": {"notes": ["By their coarse meshes of k-points, the list's energies can be several meV off.", "The polarisation is averaged over about 0.1 eV, and is negative since it favours the minority spin.", "The magnetic order is undecided, since the lowest states are too close to rank with confidence. One of them has opposed spins and no net moment, and the values are for another. Spins are parallel out to 2.38 Å, and opposed in all of the Cr2–Fe pairs at 2.42 Å and in all of the Cr3–Cr3 pairs at 2.42 Å.", "This is the lowest state found from 89 collinear starts. The list's distances and energies, per Cr or Mn or Fe atom, are from rougher runs with fewer k-points, on one structure close to the final one. With the two compared states relaxed and with the full k-points, this state lies 18.9 meV per Cr or Mn or Fe atom below the state whose large Cr, Mn and Fe spins are parallel.", "In its magnetic order, a distortion strains the crystal by up to 0.9%, which is averaged out in the structure that is given."]}}